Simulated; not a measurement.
{"formula": "CuZnAs2O7", "space_group": "P2_1/c", "property": "magnetic ground state among collinear orders", "method": {"name": "r²SCAN", "program": "dft", "known_error": "On insulators without a U in our tests, it told rightly whether a magnet has a net moment or is an antiferromagnet in 124 of 135, missed measured ordered moments by 0.4 μB on average, and gave an order to 9 of 22 that really have none. Its competing phases and elements may have used any of our builds. Put on one zero, their energies agreed within 0.13 meV per atom in nine of ten, but about one magnetic run in fifty ended in another state."}, "notes": ["The moments are spins alone, and a site's is that within a sphere whose radius is about 0.4 of its atom's shortest bond.", "A label such as O1 counts that element's sites, in the structure's order."], "caution": "Some of these results are doubtful; see the notes after them.", "structure": {"cell": {"a": 7.123, "b": 8.395, "c": 9.587, "beta": 112.07}, "sites": [["Cu", "4e", 0.206, 0.0648, 0.3371], ["Zn", "4e", 0.2667, 0.0646, 0.8933], ["As", "4e", 0.0411, 0.7262, 0.9699], ["As", "4e", 0.4544, 0.7377, 0.2672], ["O", "4e", 0.0016, 0.0757, 0.6538], ["O", "4e", 0.0633, 0.5988, 0.3967], ["O", "4e", 0.1309, 0.2372, 0.448], ["O", "4e", 0.2677, 0.6607, 0.1055], ["O", "4e", 0.3441, 0.2471, 0.2856], ["O", "4e", 0.3979, 0.5857, 0.8158], ["O", "4e", 0.4842, 0.5958, 0.3965]], "relaxed_in": "r²SCAN", "starting_structure": "a calculated one from the Materials Project"}, "values": {"magnetic_order": "antiferromagnetic", "kind_of_order_is_decided_in_this_method": true, "net_moment_μB_per_formula_unit": 0.0, "site_moments_μB": {"Cu": [0.7, -0.7], "O1": [0.07, -0.07], "O3": [0.05, -0.05], "O5": [0.04, -0.04], "O6": [0.04, -0.04]}, "list_of_orders": [{"order": "the ground state's order (spins opposed in all of the Cu–Cu pairs at 4.32 Å, all at 5.03 Å and all at 5.14 Å)", "energy_meV_per_magnetic_atom": -7.5}, {"order": "spins opposed in none of the Cu–Cu pairs at 4.32 Å, none at 5.03 Å and all at 5.14 Å", "energy_meV_per_magnetic_atom": -7.4}, {"order": "spins opposed in none of the Cu–Cu pairs at 4.32 Å, all at 5.03 Å and none at 5.14 Å", "energy_meV_per_magnetic_atom": -7.0}, {"order": "spins opposed in all of the Cu–Cu pairs at 4.32 Å, none at 5.03 Å and none at 5.14 Å", "energy_meV_per_magnetic_atom": -6.9}, {"order": "parallel spins", "energy_meV_per_magnetic_atom": 0}]}, "ground_state": {"method": "r²SCAN", "program": "dft", "energy_above_hull_meV_per_atom": 14}, "notes_on_the_results": {"notes": ["By their coarse meshes of k-points, the list's energies can be several meV off.", "The crystal's relaxation moved far from the starting structure.", "Spins are opposed in all of the Cu–Cu pairs at 4.32 Å and in all at 5.03 Å. The spins form alternating (100) layers, 2.7 to 3.9 Å apart.", "This is the lowest state found from 14 collinear starts. The list's distances and energies, per Cu, are from rougher runs with fewer k-points, on the structure relaxed from parallel spins. With the full k-points, and relaxed only where that promised a gain, this state lies 7.5 meV per Cu below parallel spins. Relaxing this order promised next to no gain, so its structure is the one to which the parallel start relaxed. The list leaves out further states, from −4.2 up.", "Without a U, the gap in r²SCAN of a compound with moments on an open d shell can be several times too narrow."]}}